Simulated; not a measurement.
{"formula": "BiNiNpO6", "space_group": "P-31c", "property": "magnetic ground state among collinear orders", "method": {"name": "r²SCAN+U (U = 2.4 eV on Ni)", "program": "dft", "known_error": "On oxides and halides with a U in our tests, it told rightly whether a magnet has a net moment or is an antiferromagnet in 158 of 184, missed measured ordered moments by 0.3 μB on average, and gave an order to 10 of 11 that really have none."}, "notes": ["The moments are spins alone, and a site's is that within a sphere whose radius is about 0.4 of its atom's shortest bond.", "The values with spin–orbit coupling rest on a further run, with no atom moved and the spins started along c. All the others leave it out.", "The ground state's band edges weren't searched for again with spin–orbit coupling, so its gap with that may be too wide. The ground state's two gaps alone don't show whether spin–orbit coupling has inverted the bands.", "In our tests on oxides of divalent Mn or Ni, the gap in r²SCAN with a U was mostly too narrow, by up to 1.8 eV.", "With spin–orbit coupling a gap in r²SCAN+U is usually too narrow, unless the bands are inverted, so it needn't be nearer the real one than the gap without.", "The nearest spins form triangles, whose three spins can't all be opposed. So a non-collinear order, which this search leaves out, may be lower."], "caution": "Some of these results are doubtful; see the notes after them.", "structure": {"cell": {"a": 5.3, "c": 10.11}, "sites": [["Bi", "2b", 0, 0, 0], ["Ni", "2c", "1/3", "2/3", 0.25], ["Np", "2d", "2/3", "1/3", 0.25], ["O", "12i", 0.0068, 0.3601, 0.6393]], "relaxed_in": "r²SCAN+U (U = 2.4 eV on Ni)", "starting_structure": "a calculated one from the Alexandria database"}, "values": {"magnetic_order": "antiferromagnetic", "kind_of_order_is_decided_in_this_method": false, "net_moment_μB_per_formula_unit": 0.0, "site_moments_μB": {"Ni": [1.66, -1.66], "O": [0.03, -0.03]}, "with_spin_orbit": {"sizes_of_spin_moments_μB": {"Ni": 1.66}}, "without_it_on_the_same_k_points": {"sizes_of_spin_moments_μB": {"Ni": 1.66}}, "list_of_orders": [{"order": "the ground state's order (spins opposed in 2/3 of the Ni–Ni pairs at 5.30 Å and 2/3 at 5.91 Å)", "energy_meV_per_magnetic_atom": -0.7}, {"order": "spins opposed in 2/3 of the Ni–Ni pairs at 5.30 Å and half at 5.91 Å", "energy_meV_per_magnetic_atom": -0.7}, {"order": "spins opposed in 2/3 of the Ni–Ni pairs at 5.30 Å and 1/3 at 5.91 Å", "energy_meV_per_magnetic_atom": -0.6}, {"order": "spins opposed in none of the Ni–Ni pairs at 5.30 Å and all at 5.91 Å", "energy_meV_per_magnetic_atom": -0.4}, {"order": "parallel spins", "energy_meV_per_magnetic_atom": 0}]}, "ground_state": {"method": "r²SCAN+U", "program": "dft", "energy_above_hull_meV_per_atom": 57}, "notes_on_the_results": {"notes": ["By their coarse meshes of k-points, the list's energies can be several meV off.", "The lowest orders that were compared lie within 1 meV per magnetic atom of each other, so in this method the crystal would order only below about 10 K, if at all, unless other pairs of spins couple more strongly.", "The magnetic order is undecided, since the lowest states are too close to rank with confidence. One of them has a net moment of 2.0 μB per formula unit, and the values are for another. Spins are opposed in 2/3 of the Ni–Ni pairs at 5.30 Å and in 2/3 at 5.91 Å. The spins form alternating (110) layers, 2.6 Å apart.", "This is the lowest state found from seven collinear starts. The list's distances and energies, per Ni, are from rougher runs with fewer k-points, on the structure relaxed from parallel spins. With the full k-points, and relaxed only where that promised a gain, this state lies 0.7 meV per Ni below parallel spins. Relaxing this order promised next to no gain, so its structure is the one to which the parallel start relaxed. The gap depends on the order: in r²SCAN+U and on the same k-points, another state, with a net moment of 2.0 μB per formula unit, has a gap that is 0.10 eV narrower. In the rougher runs, an opposed order at −0.6 meV per Ni has a gap in r²SCAN+U that is 0.22 eV wider than parallel spins'. The list leaves out further states, from −0.2 up.", "The electrons with a U may settle in several states, and this is the lowest that a search found in this cell."]}}